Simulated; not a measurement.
{"formula": "KTlTeF6", "space_group": "P-31c", "property": "electric field gradients and quadrupole couplings", "method": {"name": "r²SCAN", "program": "dft", "known_error": "In our tests on 74 crystals, 83 quadrupole couplings of various elements lay typically 10% from the measured ones, and within 25% four times in five, though small ones can be far off."}, "notes": ["The gradients are for atoms at rest. Vzz is the tensor's principal value of largest size. A coupling is the size of eQVzz/h, for the isotope's tabulated quadrupole moment Q (Stone, IAEA, INDC(NDS)-0833, 2021).", "Spin–orbit coupling is left out, which can move the gradients at and beside Tl and Te. In our tests it moved some heavy elements' by next to nothing, and Bi's in Bi₂Se₃ by over half.", "We haven't compared a gradient at Tl with measurement, so the known error doesn't cover it.", "The remaining notes are on the crystal's structure and ground state.", "Without spin–orbit coupling, the gap in r²SCAN of a halide of Tl or Pb is typically about 10% too narrow.", "With spin–orbit coupling a gap in r²SCAN is usually too narrow, so it needn't be nearer the real one than the gap without."], "structure": {"cell": {"a": 6.574, "c": 9.896}, "sites": [["K", "2c", "1/3", "2/3", 0.25], ["Tl", "2b", 0, 0, 0], ["Te", "2d", "2/3", "1/3", 0.25], ["F", "12i", 0.0655, 0.4018, 0.6357]], "relaxed_in": "r²SCAN", "starting_structure": "a calculated one from the Alexandria database"}, "values": {"sites": {"K": {"Vzz_1e21_V_per_m2": 1.87, "asymmetry": 0.0, "Vzz_axis": "along c", "isotope": "39K", "quadrupole_coupling_size_MHz": 2.73, "highest_NQR_line_MHz": 1.36}, "Tl": {"Vzz_1e21_V_per_m2": 5.5, "asymmetry": 0.0}, "Te": {"Vzz_1e21_V_per_m2": 2.5, "asymmetry": 0.0}, "F": {"Vzz_1e21_V_per_m2": 9.1, "asymmetry": 0.1}}}, "ground_state": {"method": "r²SCAN", "program": "dft", "energy_above_hull_meV_per_atom": 113, "magnetic_order": "none"}, "run_times": {"this_property": ["r²SCAN single point with electric field gradients (18 atoms, 144 k-points): 28 s on 4 vCPUs (Intel Xeon)."]}}